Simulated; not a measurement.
{"material": "amorphous Sc₀.₇Ca₀.₃O₁.₃₅ on 4H-SiC", "family": "amorphous insulators on GaN and silicon carbide", "design": {"channel": "4H-SiC", "host": "Sc", "guest": "Ca", "share": 0.3, "nitrogen": 0}, "what": "one periodic stack of amorphous Sc₀.₇Ca₀.₃O₁.₃₅ and 4H-SiC(0001), with two interfaces", "formula": "Ca13Sc30C120H24O70Si120", "method": "Quenched from the melt with the learned potential PET-MAD, and partly relaxed in r²SCAN with the channel's inner planes held. The barriers use this stack's line-up, HSE06 edges for the channel, and dielectric-dependent PBE0 edges for the vibrating glass. The channel is two mirrored halves, whose backs are capped with hydrogen and face each other across a gap.", "check_against_measurements": {"summary": "Barriers for holes were compared with 18 photoemission values from three groups, mostly of simple oxides on GaN. A change of insulator within one group's values was 0.63 eV off, against 1.03 eV for predicting no change, but among the metal oxides alone it was hardly better than predicting no change. Barriers for electrons failed the same check (1.6 eV off, no better than no change), and oxynitrides, the interface's own dipole and the other properties are unchecked.", "properties": {"barrier for holes": {"bar": "missed, with an error in a change of 0.63 eV, where 0.5 was allowed and predicting no change gives 1.03", "least_change_taken_as_resolved": "0.65 eV"}}, "failed": {"barrier for electrons": "an error in a change of 1.63 eV, against a bar of 0.50 and 1.60 for predicting no change"}}, "known_limit": "Against 12 measured cases on GaN and SiC, ten of this method's conduction edges were within about 0.8 eV, as often high as low. MgO's was about 3 eV too low, and that of an oxide of Al and Ti 1.5 eV too high. So a change in the barrier for electrons between insulators was no better than predicting none.", "caveats": ["By our own rule, a cell is partly crystallised if its cations' strongest Bragg peak is over half a perfect crystal's. Glassy ones have 0.15 to 0.4 of it, and some lie between.", "The hybrid's gaps of these glasses can miss those of real films by about 2 eV either way. Silica's is 9.9 eV against a measured 8.9 (Afanas'ev and Stesmans, 2000), and MgO's barriers on GaN are 2.3 eV for holes and 0.1 for electrons, against a measured 1.2 and 2.8 (Supardan and colleagues, 2019)."], "quench_ps": 13.8, "partly_crystallised": false, "strongest_bragg_peak_of_the_cations": 0.268, "barriers_ev": {"electrons": -0.527, "holes": 3.148}, "r2scan_gap_at_one_k_point_ev": 1.304, "largest_force_left_ev_angstrom": 0.112, "structure_from_learned_potential": {"lattice_angstrom": [[9.228, 5.328, 0.0], [-9.228, 5.328, 0.0], [0.0, 0.0, 51.132]], "sites_fractional": [["Si", 0.9978, 0.5003, 0.5354], ["Si", 0.1656, 0.8339, 0.5379], ["Si", 1.0, 0.0015, 0.5376], ["Si", 0.1652, 0.3405, 0.5353], ["Si", 0.3365, 0.6701, 0.5359], ["Si", 0.3329, 0.1699, 0.5354], ["Si", 0.5001, 0.5022, 0.5361], ["Si", 0.6657, 0.8334, 0.5358], ["Si", 0.4952, 0.0017, 0.5356], ["Si", 0.6649, 0.3324, 0.5354], ["Si", 0.8304, 0.665, 0.5364], ["Si", 0.8311, 0.1649, 0.5354], ["C", 0.1669, 0.6674, 0.5243], ["C", 0.3301, 0.0012, 0.5237], ["C", 0.1652, 0.1701, 0.5243], ["C", 0.3349, 0.503, 0.5233], ["C", 0.5003, 0.837, 0.5235], ["C", 0.5001, 0.3356, 0.5235], ["C", 0.6658, 0.6675, 0.5235], ["C", 0.8333, 0.9997, 0.524], ["C", 0.6646, 0.1661, 0.5234], ["C", 0.8315, 0.4997, 0.5234], ["C", 0.9984, 0.8336, 0.5246], ["C", 0.9961, 0.3331, 0.523], ["Si", 0.1667, 0.667, 0.4872], ["Si", 0.3323, 0.9998, 0.4869], ["Si", 0.1661, 0.1669, 0.4871], ["Si", 0.3338, 0.5006, 0.4867], ["Si", 0.4999, 0.834, 0.4867], ["Si", 0.5, 0.3339, 0.4867], ["Si", 0.6666, 0.6669, 0.4868], ["Si", 0.8336, 0.9997, 0.487], ["Si", 0.6662, 0.1665, 0.4866], ["Si", 0.8331, 0.5001, 0.4867], ["Si", 0.9998, 0.8335, 0.4875], ["Si", 0.9992, 0.3332, 0.4865], ["C", 0.1667, 0.5, 0.4745], ["C", 0.3333, 0.8333, 0.4745], ["C", 0.1667, 1.0, 0.4745], ["C", 0.3333, 0.3333, 0.4745], ["C", 0.5, 0.6667, 0.4745], ["C", 0.5, 0.1667, 0.4745], ["C", 0.6667, 0.5, 0.4745], ["C", 0.8333, 0.8333, 0.4745], ["C", 0.6667, 1.0, 0.4745], ["C", 0.8333, 0.3333, 0.4745], ["C", 0.0, 0.6667, 0.4745], ["C", 0.0, 0.1667, 0.4745], ["Si", 0.1667, 0.5, 0.4375], ["Si", 0.3333, 0.8333, 0.4375], ["Si", 0.1667, 1.0, 0.4375], ["Si", 0.3333, 0.3333, 0.4375], ["Si", 0.5, 0.6667, 0.4375], ["Si", 0.5, 0.1667, 0.4375], ["Si", 0.6667, 0.5, 0.4375], ["Si", 0.8333, 0.8333, 0.4375], ["Si", 0.6667, 1.0, 0.4375], ["Si", 0.8333, 0.3333, 0.4375], ["Si", 0.0, 0.6667, 0.4375], ["Si", 0.0, 0.1667, 0.4375], ["C", 0.1667, 0.6667, 0.4251], ["C", 0.3333, 0.0, 0.4251], ["C", 0.1667, 0.1667, 0.4251], ["C", 0.3333, 0.5, 0.4251], ["C", 0.5, 0.8333, 0.4251], ["C", 0.5, 0.3333, 0.4251], ["C", 0.6667, 0.6667, 0.4251], ["C", 0.8333, 0.0, 0.4251], ["C", 0.6667, 0.1667, 0.4251], ["C", 0.8333, 0.5, 0.4251], ["C", 0.0, 0.8333, 0.4251], ["C", 0.0, 0.3333, 0.4251], ["Si", 0.1667, 0.6667, 0.3882], ["Si", 0.3333, 0.0, 0.3882], ["Si", 0.1667, 0.1667, 0.3882], ["Si", 0.3333, 0.5, 0.3882], ["Si", 0.5, 0.8333, 0.3882], ["Si", 0.5, 0.3333, 0.3882], ["Si", 0.6667, 0.6667, 0.3882], ["Si", 0.8333, 0.0, 0.3882], ["Si", 0.6667, 0.1667, 0.3882], ["Si", 0.8333, 0.5, 0.3882], ["Si", 0.0, 0.8333, 0.3882], ["Si", 0.0, 0.3333, 0.3882], ["C", 1.0, 0.5, 0.376], ["C", 0.1667, 0.8333, 0.376], ["C", 0.0, 0.0, 0.376], ["C", 0.1667, 0.3333, 0.376], ["C", 0.3333, 0.6667, 0.376], ["C", 0.3333, 0.1667, 0.376], ["C", 0.5, 0.5, 0.376], ["C", 0.6667, 0.8333, 0.376], ["C", 0.5, 1.0, 0.376], ["C", 0.6667, 0.3333, 0.376], ["C", 0.8333, 0.6667, 0.376], ["C", 0.8333, 0.1667, 0.376], ["Si", 1.0, 0.5, 0.339], ["Si", 0.1667, 0.8333, 0.339], ["Si", 0.0, 0.0, 0.339], ["Si", 0.1667, 0.3333, 0.339], ["Si", 0.3333, 0.6667, 0.339], ["Si", 0.3333, 0.1667, 0.339], ["Si", 0.5, 0.5, 0.339], ["Si", 0.6667, 0.8333, 0.339], ["Si", 0.5, 1.0, 0.339], ["Si", 0.6667, 0.3333, 0.339], ["Si", 0.8333, 0.6667, 0.339], ["Si", 0.8333, 0.1667, 0.339], ["C", 0.1667, 0.6667, 0.3266], ["C", 0.3333, 0.0, 0.3266], ["C", 0.1667, 0.1667, 0.3266], ["C", 0.3333, 0.5, 0.3266], ["C", 0.5, 0.8333, 0.3266], ["C", 0.5, 0.3333, 0.3266], ["C", 0.6667, 0.6667, 0.3266], ["C", 0.8333, 0.0, 0.3266], ["C", 0.6667, 0.1667, 0.3266], ["C", 0.8333, 0.5, 0.3266], ["C", 0.0, 0.8333, 0.3266], ["C", 0.0, 0.3333, 0.3266], ["H", 0.1667, 0.6667, 0.3057], ["H", 0.3333, 0.0, 0.3057], ["H", 0.1667, 0.1667, 0.3057], ["H", 0.3333, 0.5, 0.3057], ["H", 0.5, 0.8333, 0.3057], ["H", 0.5, 0.3333, 0.3057], ["H", 0.6667, 0.6667, 0.3057], ["H", 0.8333, 0.0, 0.3057], ["H", 0.6667, 0.1667, 0.3057], ["H", 0.8333, 0.5, 0.3057], ["H", 0.0, 0.8333, 0.3057], ["H", 0.0, 0.3333, 0.3057], ["Si", 0.002, 0.5005, 0.9996], ["Si", 0.1683, 0.8337, 0.9995], ["Si", 0.0028, 0.9997, 0.9999], ["Si", 0.1666, 0.3307, 0.9994], ["Si", 0.3346, 0.6699, 0.0009], ["Si", 0.3349, 0.1696, 0.9974], ["Si", 0.5007, 0.5064, 0.9987], ["Si", 0.6714, 0.8393, 0.0004], ["Si", 0.4978, 0.0009, 0.0003], ["Si", 0.6691, 0.3366, 0.9996], ["Si", 0.8285, 0.6641, 0.0012], ["Si", 0.8365, 0.1694, 0.9998], ["C", 0.1671, 0.6682, 0.0124], ["C", 0.3326, 0.0018, 0.0118], ["C", 0.1683, 0.1662, 0.0119], ["C", 0.3324, 0.5006, 0.0117], ["C", 0.5023, 0.8363, 0.0126], ["C", 0.5012, 0.3376, 0.0111], ["C", 0.6653, 0.6696, 0.0127], ["C", 0.8379, 0.004, 0.0123], ["C", 0.6675, 0.1674, 0.0117], ["C", 0.8352, 0.5007, 0.0125], ["C", 0.0003, 0.832, 0.012], ["C", 0.0014, 0.3339, 0.0123], ["Si", 0.1664, 0.6669, 0.0492], ["Si", 0.333, 0.0006, 0.0488], ["Si", 0.1672, 0.1666, 0.0488], ["Si", 0.3331, 0.4997, 0.0489], ["Si", 0.5004, 0.8339, 0.0494], ["Si", 0.4999, 0.3341, 0.0484], ["Si", 0.6659, 0.6668, 0.0493], ["Si", 0.8345, 0.001, 0.0492], ["Si", 0.6668, 0.1668, 0.049], ["Si", 0.8337, 0.4999, 0.0492], ["Si", 0.0004, 0.8332, 0.0491], ["Si", 0.0002, 0.3333, 0.0491], ["C", 0.1667, 0.5, 0.0614], ["C", 0.3333, 0.8333, 0.0614], ["C", 0.1667, 1.0, 0.0614], ["C", 0.3333, 0.3333, 0.0614], ["C", 0.5, 0.6667, 0.0614], ["C", 0.5, 0.1667, 0.0614], ["C", 0.6667, 0.5, 0.0614], ["C", 0.8333, 0.8333, 0.0614], ["C", 0.6667, 1.0, 0.0614], ["C", 0.8333, 0.3333, 0.0614], ["C", 0.0, 0.6667, 0.0614], ["C", 0.0, 0.1667, 0.0614], ["Si", 0.1667, 0.5, 0.0985], ["Si", 0.3333, 0.8333, 0.0985], ["Si", 0.1667, 1.0, 0.0985], ["Si", 0.3333, 0.3333, 0.0985], ["Si", 0.5, 0.6667, 0.0985], ["Si", 0.5, 0.1667, 0.0985], ["Si", 0.6667, 0.5, 0.0985], ["Si", 0.8333, 0.8333, 0.0985], ["Si", 0.6667, 1.0, 0.0985], ["Si", 0.8333, 0.3333, 0.0985], ["Si", 0.0, 0.6667, 0.0985], ["Si", 0.0, 0.1667, 0.0985], ["C", 0.1667, 0.6667, 0.1108], ["C", 0.3333, 0.0, 0.1108], ["C", 0.1667, 0.1667, 0.1108], ["C", 0.3333, 0.5, 0.1108], ["C", 0.5, 0.8333, 0.1108], ["C", 0.5, 0.3333, 0.1108], ["C", 0.6667, 0.6667, 0.1108], ["C", 0.8333, 0.0, 0.1108], ["C", 0.6667, 0.1667, 0.1108], ["C", 0.8333, 0.5, 0.1108], ["C", 0.0, 0.8333, 0.1108], ["C", 0.0, 0.3333, 0.1108], ["Si", 0.1667, 0.6667, 0.1477], ["Si", 0.3333, 0.0, 0.1477], ["Si", 0.1667, 0.1667, 0.1477], ["Si", 0.3333, 0.5, 0.1477], ["Si", 0.5, 0.8333, 0.1477], ["Si", 0.5, 0.3333, 0.1477], ["Si", 0.6667, 0.6667, 0.1477], ["Si", 0.8333, 0.0, 0.1477], ["Si", 0.6667, 0.1667, 0.1477], ["Si", 0.8333, 0.5, 0.1477], ["Si", 0.0, 0.8333, 0.1477], ["Si", 0.0, 0.3333, 0.1477], ["C", 1.0, 0.5, 0.1599], ["C", 0.1667, 0.8333, 0.1599], ["C", 0.0, 0.0, 0.1599], ["C", 0.1667, 0.3333, 0.1599], ["C", 0.3333, 0.6667, 0.1599], ["C", 0.3333, 0.1667, 0.1599], ["C", 0.5, 0.5, 0.1599], ["C", 0.6667, 0.8333, 0.1599], ["C", 0.5, 1.0, 0.1599], ["C", 0.6667, 0.3333, 0.1599], ["C", 0.8333, 0.6667, 0.1599], ["C", 0.8333, 0.1667, 0.1599], ["Si", 1.0, 0.5, 0.197], ["Si", 0.1667, 0.8333, 0.197], ["Si", 0.0, 0.0, 0.197], ["Si", 0.1667, 0.3333, 0.197], ["Si", 0.3333, 0.6667, 0.197], ["Si", 0.3333, 0.1667, 0.197], ["Si", 0.5, 0.5, 0.197], ["Si", 0.6667, 0.8333, 0.197], ["Si", 0.5, 1.0, 0.197], ["Si", 0.6667, 0.3333, 0.197], ["Si", 0.8333, 0.6667, 0.197], ["Si", 0.8333, 0.1667, 0.197], ["C", 0.1667, 0.6667, 0.2093], ["C", 0.3333, 0.0, 0.2093], ["C", 0.1667, 0.1667, 0.2093], ["C", 0.3333, 0.5, 0.2093], ["C", 0.5, 0.8333, 0.2093], ["C", 0.5, 0.3333, 0.2093], ["C", 0.6667, 0.6667, 0.2093], ["C", 0.8333, 0.0, 0.2093], ["C", 0.6667, 0.1667, 0.2093], ["C", 0.8333, 0.5, 0.2093], ["C", 0.0, 0.8333, 0.2093], ["C", 0.0, 0.3333, 0.2093], ["H", 0.1667, 0.6667, 0.2302], ["H", 0.3333, 0.0, 0.2302], ["H", 0.1667, 0.1667, 0.2302], ["H", 0.3333, 0.5, 0.2302], ["H", 0.5, 0.8333, 0.2302], ["H", 0.5, 0.3333, 0.2302], ["H", 0.6667, 0.6667, 0.2302], ["H", 0.8333, 0.0, 0.2302], ["H", 0.6667, 0.1667, 0.2302], ["H", 0.8333, 0.5, 0.2302], ["H", 0.0, 0.8333, 0.2302], ["H", 0.0, 0.3333, 0.2302], ["O", 0.7571, 0.6551, 0.6876], ["Sc", 0.7329, 0.7003, 0.7236], ["O", 0.9696, 0.7248, 0.643], ["O", 0.9918, 0.4103, 0.7611], ["Sc", 0.3337, 0.8202, 0.944], ["O", 0.0155, 0.0561, 0.7617], ["Sc", 0.7425, 0.1743, 0.7033], ["O", 0.1666, 0.6346, 0.7234], ["O", 0.664, 0.3285, 0.5677], ["O", 0.1822, 0.6643, 0.6234], ["O", 0.5184, 0.8221, 0.9279], ["O", 0.8186, 0.6497, 0.5682], ["Sc", 0.5046, 0.0405, 0.7408], ["O", 0.8195, 0.157, 0.5677], ["O", 0.2491, 0.3599, 0.6573], ["Ca", 0.0029, 0.2605, 0.6605], ["Sc", 0.9804, 0.5313, 0.6377], ["O", 0.7805, 0.4468, 0.6638], ["Ca", 0.0057, 0.1557, 0.9416], ["Ca", 0.1424, 0.1206, 0.7232], ["O", 0.4911, 0.0086, 0.568], ["O", 0.27, 0.8362, 0.6844], ["O", 0.4932, 0.3802, 0.6777], ["Sc", 0.8357, 0.3521, 0.9424], ["O", 0.4596, 0.0916, 0.6547], ["Ca", 0.1745, 0.2049, 0.5915], ["O", 0.3489, 0.6712, 0.5679], ["Sc", 0.7578, 0.6161, 0.6491], ["Sc", 0.5123, 0.6673, 0.5954], ["O", 0.8663, 0.5369, 0.9217], ["O", 0.5055, 0.6443, 0.7202], ["O", 0.1666, 0.8297, 0.9667], ["O", 0.9497, 0.6583, 0.8738], ["Sc", 0.7889, 0.6361, 0.9002], ["O", 0.3404, 0.1804, 0.5674], ["Sc", 0.3747, 0.0523, 0.6924], ["O", 0.7068, 0.1603, 0.7536], ["O", 0.5897, 0.547, 0.9136], ["Sc", 0.6533, 0.263, 0.6419], ["O", 0.8369, 0.1694, 0.9669], ["O", 0.6626, 0.6363, 0.6169], ["O", 0.1966, 0.6924, 0.9165], ["Sc", 0.4331, 0.1305, 0.5955], ["O", 0.2213, 0.3688, 0.7165], ["Ca", 0.5146, 0.3458, 0.9426], ["O", 0.1659, 0.8342, 0.5692], ["Sc", 0.2658, 0.5567, 0.646], ["O", 0.7558, 0.1593, 0.6648], ["Sc", 0.3752, 0.753, 0.707], ["Sc", 0.1774, 0.5352, 0.59], ["Ca", 0.0914, 0.7466, 0.84], ["O", 0.681, 0.3422, 0.968], ["O", 0.6547, 0.1554, 0.6102], ["O", 0.3964, 0.8302, 0.7495], ["Sc", 0.6697, 0.42, 0.6989], ["O", 0.8152, 0.6638, 0.9693], ["O", 0.0055, 0.3714, 0.9167], ["Ca", 0.494, 0.6987, 0.7604], ["O", 0.8381, 0.5309, 0.7823], ["O", 0.5047, 0.5258, 0.9666], ["Sc", 0.3874, 0.4768, 0.6927], ["O", 0.9184, 0.1618, 0.7167], ["O", 0.3042, 0.0188, 0.7327], ["O", 0.0025, 0.9874, 0.9675], ["O", 0.8465, 0.8112, 0.9214], ["O", 0.5096, 0.31, 0.6191], ["Sc", 0.6564, 0.4852, 0.5918], ["Sc", 0.031, 0.5592, 0.7903], ["O", 0.7318, 0.836, 0.7549], ["Sc", 0.1798, 0.8086, 0.7452], ["O", 0.0054, 0.0076, 0.5695], ["O", 0.8595, 0.4005, 0.7139], ["O", 0.2247, 0.0924, 0.6792], ["Sc", 0.6121, 0.6999, 0.9403], ["O", 0.1617, 0.3619, 0.5667], ["Ca", 0.2117, 0.8838, 0.6437], ["O", 0.5699, 0.2113, 0.7114], ["Ca", 0.5567, 0.9287, 0.6569], ["O", 0.0019, 0.3678, 0.6175], ["Ca", 0.9915, 0.8209, 0.5928], ["O", 0.9816, 0.7801, 0.7309], ["O", 0.993, 0.4903, 0.5676], ["Sc", 0.6404, 0.9885, 0.5887], ["O", 0.5497, 0.965, 0.7055], ["Sc", 0.6491, 0.0159, 0.9454], ["O", 0.3335, 0.6802, 0.969], ["O", 0.2439, 0.0736, 0.6183], ["Ca", 0.9276, 0.8117, 0.7722], ["Ca", 0.1926, 0.5003, 0.943], ["O", 0.5509, 0.8447, 0.6169], ["O", 0.6564, 0.8321, 0.5678], ["Sc", 0.8393, 0.3247, 0.5906], ["Sc", 0.9751, 0.8052, 0.9502], ["O", 0.4869, 0.9914, 0.968], ["O", 0.3396, 0.1755, 0.9661], ["O", 0.1607, 0.3201, 0.9675], ["O", 0.1189, 0.778, 0.7826], ["Sc", 0.8478, 0.0631, 0.7526], ["O", 0.4112, 0.6666, 0.6735], ["O", 0.0924, 0.5699, 0.8257], ["O", 0.8012, 0.4584, 0.6143], ["O", 0.6828, 0.8569, 0.9686], ["Sc", 0.0225, 0.5519, 0.8987], ["Sc", 0.3431, 0.2353, 0.65], ["Sc", 0.787, 0.3939, 0.7531], ["O", 0.6838, 0.505, 0.7349], ["O", 0.3264, 0.5163, 0.6115], ["O", 0.0049, 0.4915, 0.9679], ["Sc", 0.0599, 0.4127, 0.725], ["Ca", 0.0099, 0.6558, 0.6941], ["O", 0.6847, 0.1786, 0.9243], ["O", 0.0747, 0.492, 0.6687], ["O", 0.5104, 0.51, 0.5683]]}, "structure_after_r2scan": {"lattice_angstrom": [[9.228, 5.328, 0.0], [-9.228, 5.328, 0.0], [0.0, 0.0, 51.132]], "sites_fractional": [["Si", 0.9987, 0.4995, 0.5353], ["Si", 0.1673, 0.8329, 0.5377], ["Si", 0.0002, 0.0002, 0.5375], ["Si", 0.1656, 0.3388, 0.5352], ["Si", 0.3372, 0.6686, 0.5357], ["Si", 0.334, 0.1687, 0.5352], ["Si", 0.5005, 0.5004, 0.5358], ["Si", 0.6664, 0.8316, 0.5354], ["Si", 0.496, 0.0, 0.5352], ["Si", 0.6655, 0.3309, 0.5351], ["Si", 0.8306, 0.6633, 0.5362], ["Si", 0.832, 0.1637, 0.535], ["C", 0.1677, 0.6665, 0.5244], ["C", 0.3309, 0.0001, 0.5237], ["C", 0.1659, 0.1687, 0.5245], ["C", 0.3352, 0.5015, 0.5233], ["C", 0.5008, 0.8354, 0.5235], ["C", 0.5007, 0.3342, 0.5235], ["C", 0.6664, 0.6662, 0.5235], ["C", 0.834, 0.9985, 0.5239], ["C", 0.6653, 0.1649, 0.5233], ["C", 0.8322, 0.4986, 0.5235], ["C", 0.9992, 0.8324, 0.5249], ["C", 0.9969, 0.3323, 0.5231], ["Si", 0.1668, 0.6667, 0.4871], ["Si", 0.3325, 0.9996, 0.4868], ["Si", 0.1662, 0.1667, 0.4871], ["Si", 0.3339, 0.5003, 0.4866], ["Si", 0.5, 0.8336, 0.4866], ["Si", 0.5002, 0.3336, 0.4866], ["Si", 0.6667, 0.6666, 0.4867], ["Si", 0.8337, 0.9995, 0.4868], ["Si", 0.6663, 0.1663, 0.4865], ["Si", 0.8332, 0.4998, 0.4866], ["Si", 0.9998, 0.8331, 0.4874], ["Si", 0.9992, 0.333, 0.4865], ["C", 0.1667, 0.5, 0.4745], ["C", 0.3333, 0.8333, 0.4745], ["C", 0.1667, 1.0, 0.4745], ["C", 0.3333, 0.3333, 0.4745], ["C", 0.5, 0.6667, 0.4745], ["C", 0.5, 0.1667, 0.4745], ["C", 0.6667, 0.5, 0.4745], ["C", 0.8333, 0.8333, 0.4745], ["C", 0.6667, 1.0, 0.4745], ["C", 0.8333, 0.3333, 0.4745], ["C", 0.0, 0.6667, 0.4745], ["C", 0.0, 0.1667, 0.4745], ["Si", 0.1667, 0.5, 0.4375], ["Si", 0.3333, 0.8333, 0.4375], ["Si", 0.1667, 1.0, 0.4375], ["Si", 0.3333, 0.3333, 0.4375], ["Si", 0.5, 0.6667, 0.4375], ["Si", 0.5, 0.1667, 0.4375], ["Si", 0.6667, 0.5, 0.4375], ["Si", 0.8333, 0.8333, 0.4375], ["Si", 0.6667, 1.0, 0.4375], ["Si", 0.8333, 0.3333, 0.4375], ["Si", 0.0, 0.6667, 0.4375], ["Si", 0.0, 0.1667, 0.4375], ["C", 0.1667, 0.6667, 0.4251], ["C", 0.3333, 0.0, 0.4251], ["C", 0.1667, 0.1667, 0.4251], ["C", 0.3333, 0.5, 0.4251], ["C", 0.5, 0.8333, 0.4251], ["C", 0.5, 0.3333, 0.4251], ["C", 0.6667, 0.6667, 0.4251], ["C", 0.8333, 0.0, 0.4251], ["C", 0.6667, 0.1667, 0.4251], ["C", 0.8333, 0.5, 0.4251], ["C", 0.0, 0.8333, 0.4251], ["C", 0.0, 0.3333, 0.4251], ["Si", 0.1667, 0.6667, 0.3882], ["Si", 0.3333, 0.0, 0.3882], ["Si", 0.1667, 0.1667, 0.3882], ["Si", 0.3333, 0.5, 0.3882], ["Si", 0.5, 0.8333, 0.3882], ["Si", 0.5, 0.3333, 0.3882], ["Si", 0.6667, 0.6667, 0.3882], ["Si", 0.8333, 0.0, 0.3882], ["Si", 0.6667, 0.1667, 0.3882], ["Si", 0.8333, 0.5, 0.3882], ["Si", 0.0, 0.8333, 0.3882], ["Si", 0.0, 0.3333, 0.3882], ["C", 1.0, 0.5, 0.376], ["C", 0.1667, 0.8333, 0.376], ["C", 0.0, 0.0, 0.376], ["C", 0.1667, 0.3333, 0.376], ["C", 0.3333, 0.6667, 0.376], ["C", 0.3333, 0.1667, 0.376], ["C", 0.5, 0.5, 0.376], ["C", 0.6667, 0.8333, 0.376], ["C", 0.5, 1.0, 0.376], ["C", 0.6667, 0.3333, 0.376], ["C", 0.8333, 0.6667, 0.376], ["C", 0.8333, 0.1667, 0.376], ["Si", 1.0, 0.5, 0.339], ["Si", 0.1667, 0.8333, 0.339], ["Si", 0.0, 0.0, 0.339], ["Si", 0.1667, 0.3333, 0.339], ["Si", 0.3333, 0.6667, 0.339], ["Si", 0.3333, 0.1667, 0.339], ["Si", 0.5, 0.5, 0.339], ["Si", 0.6667, 0.8333, 0.339], ["Si", 0.5, 1.0, 0.339], ["Si", 0.6667, 0.3333, 0.339], ["Si", 0.8333, 0.6667, 0.339], ["Si", 0.8333, 0.1667, 0.339], ["C", 0.1667, 0.6667, 0.3266], ["C", 0.3333, 0.0, 0.3266], ["C", 0.1667, 0.1667, 0.3266], ["C", 0.3333, 0.5, 0.3266], ["C", 0.5, 0.8333, 0.3266], ["C", 0.5, 0.3333, 0.3266], ["C", 0.6667, 0.6667, 0.3266], ["C", 0.8333, 0.0, 0.3266], ["C", 0.6667, 0.1667, 0.3266], ["C", 0.8333, 0.5, 0.3266], ["C", 0.0, 0.8333, 0.3266], ["C", 0.0, 0.3333, 0.3266], ["H", 0.1667, 0.6667, 0.3057], ["H", 0.3333, 0.0, 0.3057], ["H", 0.1667, 0.1667, 0.3057], ["H", 0.3333, 0.5, 0.3057], ["H", 0.5, 0.8333, 0.3057], ["H", 0.5, 0.3333, 0.3057], ["H", 0.6667, 0.6667, 0.3057], ["H", 0.8333, 0.0, 0.3057], ["H", 0.6667, 0.1667, 0.3057], ["H", 0.8333, 0.5, 0.3057], ["H", 0.0, 0.8333, 0.3057], ["H", 0.0, 0.3333, 0.3057], ["Si", 0.0011, 0.4984, 0.9998], ["Si", 0.1678, 0.8323, 0.9999], ["Si", 0.0016, 0.9987, 0.0003], ["Si", 0.1654, 0.3289, 0.9999], ["Si", 0.3335, 0.6682, 0.0014], ["Si", 0.3336, 0.1675, 0.9976], ["Si", 0.4996, 0.5047, 0.9991], ["Si", 0.6705, 0.8369, 0.0007], ["Si", 0.4972, 0.9989, 0.0004], ["Si", 0.6682, 0.3343, 1.0], ["Si", 0.8277, 0.6624, 0.0012], ["Si", 0.8352, 0.167, 0.0004], ["C", 0.1661, 0.6666, 0.0125], ["C", 0.3323, 0.0005, 0.0117], ["C", 0.1677, 0.1647, 0.0121], ["C", 0.3317, 0.4991, 0.0119], ["C", 0.5017, 0.8346, 0.0126], ["C", 0.5005, 0.3359, 0.0111], ["C", 0.6649, 0.6678, 0.0128], ["C", 0.8366, 0.002, 0.0125], ["C", 0.6663, 0.1655, 0.0118], ["C", 0.8344, 0.4993, 0.0125], ["C", 0.9995, 0.8307, 0.0119], ["C", 0.0004, 0.3323, 0.0125], ["Si", 0.1661, 0.6665, 0.0493], ["Si", 0.3329, 0.0003, 0.0489], ["Si", 0.167, 0.1662, 0.0489], ["Si", 0.3329, 0.4994, 0.049], ["Si", 0.5003, 0.8336, 0.0494], ["Si", 0.4998, 0.3338, 0.0485], ["Si", 0.6658, 0.6665, 0.0494], ["Si", 0.8342, 0.0007, 0.0493], ["Si", 0.6665, 0.1663, 0.049], ["Si", 0.8336, 0.4998, 0.0492], ["Si", 0.0002, 0.8328, 0.0491], ["Si", 1.0, 0.3329, 0.0492], ["C", 0.1667, 0.5, 0.0614], ["C", 0.3333, 0.8333, 0.0614], ["C", 0.1667, 1.0, 0.0614], ["C", 0.3333, 0.3333, 0.0614], ["C", 0.5, 0.6667, 0.0614], ["C", 0.5, 0.1667, 0.0614], ["C", 0.6667, 0.5, 0.0614], ["C", 0.8333, 0.8333, 0.0614], ["C", 0.6667, 1.0, 0.0614], ["C", 0.8333, 0.3333, 0.0614], ["C", 0.0, 0.6667, 0.0614], ["C", 0.0, 0.1667, 0.0614], ["Si", 0.1667, 0.5, 0.0985], ["Si", 0.3333, 0.8333, 0.0985], ["Si", 0.1667, 1.0, 0.0985], ["Si", 0.3333, 0.3333, 0.0985], ["Si", 0.5, 0.6667, 0.0985], ["Si", 0.5, 0.1667, 0.0985], ["Si", 0.6667, 0.5, 0.0985], ["Si", 0.8333, 0.8333, 0.0985], ["Si", 0.6667, 1.0, 0.0985], ["Si", 0.8333, 0.3333, 0.0985], ["Si", 0.0, 0.6667, 0.0985], ["Si", 0.0, 0.1667, 0.0985], ["C", 0.1667, 0.6667, 0.1108], ["C", 0.3333, 0.0, 0.1108], ["C", 0.1667, 0.1667, 0.1108], ["C", 0.3333, 0.5, 0.1108], ["C", 0.5, 0.8333, 0.1108], ["C", 0.5, 0.3333, 0.1108], ["C", 0.6667, 0.6667, 0.1108], ["C", 0.8333, 0.0, 0.1108], ["C", 0.6667, 0.1667, 0.1108], ["C", 0.8333, 0.5, 0.1108], ["C", 0.0, 0.8333, 0.1108], ["C", 0.0, 0.3333, 0.1108], ["Si", 0.1667, 0.6667, 0.1477], ["Si", 0.3333, 0.0, 0.1477], ["Si", 0.1667, 0.1667, 0.1477], ["Si", 0.3333, 0.5, 0.1477], ["Si", 0.5, 0.8333, 0.1477], ["Si", 0.5, 0.3333, 0.1477], ["Si", 0.6667, 0.6667, 0.1477], ["Si", 0.8333, 0.0, 0.1477], ["Si", 0.6667, 0.1667, 0.1477], ["Si", 0.8333, 0.5, 0.1477], ["Si", 0.0, 0.8333, 0.1477], ["Si", 0.0, 0.3333, 0.1477], ["C", 1.0, 0.5, 0.1599], ["C", 0.1667, 0.8333, 0.1599], ["C", 0.0, 0.0, 0.1599], ["C", 0.1667, 0.3333, 0.1599], ["C", 0.3333, 0.6667, 0.1599], ["C", 0.3333, 0.1667, 0.1599], ["C", 0.5, 0.5, 0.1599], ["C", 0.6667, 0.8333, 0.1599], ["C", 0.5, 1.0, 0.1599], ["C", 0.6667, 0.3333, 0.1599], ["C", 0.8333, 0.6667, 0.1599], ["C", 0.8333, 0.1667, 0.1599], ["Si", 1.0, 0.5, 0.197], ["Si", 0.1667, 0.8333, 0.197], ["Si", 0.0, 0.0, 0.197], ["Si", 0.1667, 0.3333, 0.197], ["Si", 0.3333, 0.6667, 0.197], ["Si", 0.3333, 0.1667, 0.197], ["Si", 0.5, 0.5, 0.197], ["Si", 0.6667, 0.8333, 0.197], ["Si", 0.5, 1.0, 0.197], ["Si", 0.6667, 0.3333, 0.197], ["Si", 0.8333, 0.6667, 0.197], ["Si", 0.8333, 0.1667, 0.197], ["C", 0.1667, 0.6667, 0.2093], ["C", 0.3333, 0.0, 0.2093], ["C", 0.1667, 0.1667, 0.2093], ["C", 0.3333, 0.5, 0.2093], ["C", 0.5, 0.8333, 0.2093], ["C", 0.5, 0.3333, 0.2093], ["C", 0.6667, 0.6667, 0.2093], ["C", 0.8333, 0.0, 0.2093], ["C", 0.6667, 0.1667, 0.2093], ["C", 0.8333, 0.5, 0.2093], ["C", 0.0, 0.8333, 0.2093], ["C", 0.0, 0.3333, 0.2093], ["H", 0.1667, 0.6667, 0.2302], ["H", 0.3333, 0.0, 0.2302], ["H", 0.1667, 0.1667, 0.2302], ["H", 0.3333, 0.5, 0.2302], ["H", 0.5, 0.8333, 0.2302], ["H", 0.5, 0.3333, 0.2302], ["H", 0.6667, 0.6667, 0.2302], ["H", 0.8333, 0.0, 0.2302], ["H", 0.6667, 0.1667, 0.2302], ["H", 0.8333, 0.5, 0.2302], ["H", 0.0, 0.8333, 0.2302], ["H", 0.0, 0.3333, 0.2302], ["O", 0.7333, 0.6258, 0.6863], ["Sc", 0.7336, 0.6803, 0.7226], ["O", 0.9736, 0.7108, 0.6464], ["O", 0.9999, 0.3983, 0.7606], ["Sc", 0.332, 0.8173, 0.9447], ["O", 0.0162, 0.0368, 0.7611], ["Sc", 0.7491, 0.1549, 0.7021], ["O", 0.1713, 0.6163, 0.722], ["O", 0.6642, 0.3253, 0.5677], ["O", 0.1858, 0.6556, 0.6238], ["O", 0.5163, 0.8137, 0.9281], ["O", 0.8189, 0.6468, 0.5682], ["Sc", 0.5107, 0.0254, 0.7401], ["O", 0.8209, 0.1558, 0.5675], ["O", 0.2521, 0.347, 0.6569], ["Ca", 0.0034, 0.2476, 0.6569], ["Sc", 0.9842, 0.5212, 0.6372], ["O", 0.7816, 0.4298, 0.6641], ["Ca", 0.0067, 0.1565, 0.9421], ["Ca", 0.1365, 0.0999, 0.7215], ["O", 0.4931, 0.0048, 0.5678], ["O", 0.2785, 0.8256, 0.6849], ["O", 0.48, 0.3399, 0.6801], ["Sc", 0.8321, 0.3416, 0.9436], ["O", 0.4619, 0.076, 0.6545], ["Ca", 0.1766, 0.2012, 0.5908], ["O", 0.3501, 0.6687, 0.5678], ["Sc", 0.759, 0.5979, 0.6478], ["Sc", 0.5144, 0.6641, 0.5946], ["O", 0.8563, 0.519, 0.9215], ["O", 0.5033, 0.6223, 0.7207], ["O", 0.166, 0.8273, 0.967], ["O", 0.9478, 0.6409, 0.8739], ["Sc", 0.7878, 0.6263, 0.9005], ["O", 0.3429, 0.1791, 0.5674], ["Sc", 0.377, 0.0435, 0.6919], ["O", 0.7096, 0.1419, 0.755], ["O", 0.5891, 0.5414, 0.9137], ["Sc", 0.6517, 0.2487, 0.6416], ["O", 0.8345, 0.1646, 0.9675], ["O", 0.6649, 0.6316, 0.617], ["O", 0.1925, 0.6866, 0.9171], ["Sc", 0.4344, 0.1241, 0.5944], ["O", 0.2212, 0.3478, 0.7156], ["Ca", 0.5129, 0.3444, 0.9437], ["O", 0.1709, 0.8339, 0.5692], ["Sc", 0.2697, 0.5452, 0.6456], ["O", 0.7598, 0.1431, 0.6639], ["Sc", 0.3833, 0.7385, 0.7065], ["Sc", 0.1803, 0.5309, 0.5893], ["Ca", 0.1044, 0.7333, 0.8441], ["O", 0.6784, 0.3367, 0.9682], ["O", 0.6577, 0.1515, 0.6095], ["O", 0.4002, 0.8141, 0.7482], ["Sc", 0.6705, 0.3999, 0.6986], ["O", 0.8152, 0.6622, 0.9692], ["O", 0.0081, 0.3629, 0.9179], ["Ca", 0.4962, 0.6837, 0.7603], ["O", 0.8418, 0.5143, 0.7817], ["O", 0.5034, 0.5235, 0.9668], ["Sc", 0.3891, 0.4576, 0.6923], ["O", 0.9177, 0.1357, 0.7166], ["O", 0.31, 0.0067, 0.732], ["O", 0.0, 0.9867, 0.9679], ["O", 0.851, 0.8044, 0.9209], ["O", 0.5111, 0.3, 0.6199], ["Sc", 0.6576, 0.4829, 0.5909], ["Sc", 0.0382, 0.5502, 0.7895], ["O", 0.7334, 0.8167, 0.7542], ["Sc", 0.184, 0.7938, 0.7426], ["O", 0.0056, 0.0054, 0.5696], ["O", 0.8647, 0.3801, 0.7135], ["O", 0.2182, 0.0666, 0.6778], ["Sc", 0.6123, 0.6944, 0.9408], ["O", 0.1627, 0.3583, 0.5667], ["Ca", 0.2124, 0.8741, 0.644], ["O", 0.5775, 0.1917, 0.7114], ["Ca", 0.5586, 0.9147, 0.6563], ["O", 0.9996, 0.3574, 0.6167], ["Ca", 0.9958, 0.8199, 0.5915], ["O", 0.9808, 0.7631, 0.7288], ["O", 0.9947, 0.49, 0.5678], ["Sc", 0.6442, 0.9856, 0.5878], ["O", 0.5622, 0.9477, 0.7057], ["Sc", 0.6493, 0.0066, 0.9456], ["O", 0.332, 0.6782, 0.9694], ["O", 0.2433, 0.0634, 0.618], ["Ca", 0.932, 0.7945, 0.7708], ["Ca", 0.1942, 0.4978, 0.9441], ["O", 0.5548, 0.8411, 0.6164], ["O", 0.658, 0.8286, 0.5676], ["Sc", 0.8385, 0.3227, 0.5896], ["Sc", 0.9768, 0.8071, 0.9508], ["O", 0.4877, 0.9875, 0.9679], ["O", 0.3377, 0.1726, 0.9661], ["O", 0.1594, 0.3176, 0.9681], ["O", 0.1237, 0.7627, 0.7792], ["Sc", 0.8477, 0.0428, 0.7522], ["O", 0.4154, 0.6507, 0.6733], ["O", 0.104, 0.5675, 0.8244], ["O", 0.803, 0.4589, 0.6147], ["O", 0.6828, 0.8518, 0.9687], ["Sc", 0.0179, 0.5378, 0.9003], ["Sc", 0.3407, 0.2188, 0.6493], ["Sc", 0.7937, 0.3761, 0.7528], ["O", 0.6929, 0.4884, 0.7344], ["O", 0.3288, 0.5092, 0.611], ["O", 0.004, 0.4885, 0.968], ["Sc", 0.0644, 0.3968, 0.7244], ["Ca", 0.0141, 0.6358, 0.6926], ["O", 0.6894, 0.1683, 0.9238], ["O", 0.0766, 0.4758, 0.6679], ["O", 0.5107, 0.5055, 0.5681]]}, "definitions": "The barrier for holes is the channel's valence edge less the insulator's, and that for electrons is the insulator's conduction edge less the channel's. By our own rule, the glass's valence edge passes over one filled level for every 20 anions, which in oxides usually puts it 0.2 to 0.7 eV under the highest, and with nitrogen can put it further. Its conduction edge passes over up to as many empty levels that are spread over fewer than ten atoms.", "run_times": ["r²SCAN and HSE06 on the channel's crystal (8 atoms): 8 s on 16 vCPUs (Intel Xeon).", "melt, quench and vibrations of the glass with PET-MAD, 6 runs (108 atoms): 1,575 to 2,418 s each on 4 vCPUs (AMD EPYC, Intel Xeon).", "r²SCAN relaxation of the glass in the DFT code, 6 runs (108 atoms): 128 to 762 s each on 16 vCPUs (AMD EPYC, Intel Xeon).", "levels of the glass in the DFT code, once with HSE06 and twice with dielectric-dependent PBE0, 6 runs (108 atoms): 433 to 566 s each on 16 vCPUs (AMD EPYC, Intel Xeon).", "melt and quench of the insulator on the channel with PET-MAD, 10 runs (281 atoms): 649 to 3,002 s each on 16 vCPUs (AMD EPYC, Intel Xeon).", "r²SCAN relaxation of the stack in the DFT code, 10 runs (377 atoms): 281 to 489 s each on 16 vCPUs (Intel Xeon)."]}